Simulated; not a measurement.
{"material": "amorphous As₈Se₆₅Te₂₇", "family": "infrared chalcogenide glasses", "design": {"base": "Se", "second": "Te", "second_percent": 27, "third": "As", "third_percent": 8, "fourth": null, "fourth_percent": 0}, "nominal_atomic_percent": {"As": 8.0, "Se": 65.0, "Te": 27.0}, "method": "One cell of this glass. A learned potential (a NEP) made a melt of about 100 atoms at 1400 K. The DFT code then cooled it on r²SCAN+rVV10's own forces, from 1200 to 300 K at 14 K/ps under 0.3 GPa, at Γ, with large-core PAW datasets, a cutoff of 300 eV, a smearing of 0.15 eV, steps of 10 fs and a loose convergence of the electrons. It then relaxed the atoms and the volume at 0 K, with its usual datasets. One cell's values scatter about the glass's. The load was chosen to bring six trial glasses near their measured densities when a learned potential cooled them. So fast a quench leaves more disorder than a real glass has, and the composition may really crystallise or unmix. The DFT code calculated the cells in r²SCAN+rVV10 at Γ, without spin. A cell counts as relaxed if no force is over 0.15 eV/Å. A learned potential proposes how the ions follow a strain or a field, and directions in which it slides are pinned. That can leave one cell's modulus a fifth too high. The moduli are Voigt's averages, an upper bound. Neighbours are counted within 0.4 Å of the sum of their covalent radii but not across four-membered rings, and their means are over the atoms. The mean bond length averages each kind of bond's median. The formation energy is from the elements' crystals, in the same build and at the same cutoff but on their own k-meshes, with no correction. The electrons' responses are plain r²SCAN's. ε∞ and the Born charges are by perturbation theory, on a shifted 2×2×2 mesh. The spectrum is the DFT code's, of independent electrons on a 2×2×2 mesh, with the empty bands raised by HSE06's shift. Tauc's line is fitted where α is 100,000 to 400,000 per cm. The index is at 1550 nm, from that spectrum alone. The index leaves out the defects' absorption, below the Tauc gap or under 0.25 eV in r²SCAN. From that cut up to the foot of the range of Tauc's fit, or to 0.2 eV above the cut if that is higher, ε₂ is capped by a curve of Tauc's form, (1 − cut/E)², which is scaled to meet the spectrum there, so that ε₂ falls to zero with no step. That shape is a choice. The cut, and the share of ε₂ that the cap keeps, are the whole glass's. A nearly gapless cell's index can be a fifth from the others'.", "check_against_measurements": "None of these values has been checked against measurements.", "atoms_in_the_cell": {"As": 8, "Se": 65, "Te": 27}, "density_g_per_cm3": 4.65, "youngs_modulus_gpa": null, "mean_coordination": 2.18, "mean_bond_length_angstrom": 2.494, "formation_energy_ev_per_atom": 0.056, "static_dielectric_constant": 13.612, "refractive_index": 3.031, "tauc_gap_ev": 1.291, "bulk_modulus_gpa": null, "shear_modulus_gpa": null, "electronic_dielectric_constant": 9.223, "hse06_gap_between_levels_at_gamma_ev": 1.324, "failures": [], "structure_relaxed_by_dft": {"cubic_cell_side_angstrom": 14.854, "positions_angstrom": {"As": [[8.685, 9.09, 4.488], [13.152, 6.573, 14.786], [0.644, 8.434, 4.033], [14.451, 3.151, 9.951], [3.583, 9.741, 2.561], [8.664, 1.38, 2.478], [5.114, 1.292, 14.166], [9.992, 12.641, 3.465]], "Se": [[8.667, 6.389, 9.699], [11.355, 3.839, 3.283], [3.0, 4.759, 8.272], [14.436, 11.336, 8.835], [9.105, 1.289, 0.017], [0.559, 1.127, 3.859], [11.214, 12.044, 9.486], [13.73, 11.888, 14.229], [11.135, 14.586, 4.469], [11.091, 11.19, 7.246], [6.779, 2.879, 2.47], [6.875, 8.869, 1.4], [7.568, 1.244, 8.228], [11.167, 9.751, 12.413], [14.706, 6.129, 11.639], [9.821, 4.21, 9.114], [8.982, 6.365, 12.039], [4.056, 10.361, 13.983], [7.579, 14.553, 11.572], [8.485, 13.508, 6.346], [14.684, 3.553, 7.538], [5.821, 6.378, 6.336], [3.611, 12.244, 8.959], [10.324, 8.957, 7.666], [13.894, 9.003, 5.751], [6.101, 1.508, 11.93], [5.122, 12.276, 10.787], [4.586, 8.589, 8.518], [2.282, 2.539, 4.556], [11.523, 10.898, 4.102], [7.29, 10.092, 12.735], [12.939, 4.882, 10.682], [6.541, 8.266, 3.677], [4.048, 13.372, 4.741], [6.588, 12.502, 7.33], [7.928, 4.422, 12.777], [0.145, 5.388, 13.868], [8.127, 8.83, 6.82], [13.022, 9.634, 13.835], [2.825, 7.694, 1.534], [7.835, 4.811, 3.311], [7.203, 14.395, 2.81], [13.947, 9.216, 9.824], [12.553, 13.658, 6.091], [10.107, 7.15, 4.202], [11.063, 13.01, 1.308], [1.228, 2.008, 13.973], [5.337, 13.793, 14.666], [5.473, 11.652, 5.471], [8.325, 7.123, 0.689], [5.296, 8.189, 10.745], [1.371, 0.311, 7.118], [3.492, 7.319, 11.951], [14.498, 9.964, 2.437], [12.097, 3.145, 13.448], [13.937, 6.857, 6.755], [11.145, 4.116, 5.663], [13.934, 6.467, 2.222], [8.94, 12.158, 9.983], [5.853, 4.895, 13.842], [2.764, 10.004, 8.798], [3.143, 1.331, 12.737], [1.629, 14.443, 2.372], [11.324, 4.98, 14.721], [2.539, 9.775, 4.723]], "Te": [[9.161, 13.156, 14.477], [10.298, 1.297, 8.735], [9.38, 10.328, 14.243], [2.637, 3.588, 2.159], [13.334, 13.431, 12.218], [1.734, 10.574, 0.842], [2.716, 0.749, 9.264], [0.596, 7.509, 8.701], [10.503, 7.84, 1.787], [4.385, 2.588, 8.106], [12.763, 2.316, 6.425], [1.949, 12.875, 6.15], [4.312, 5.716, 2.397], [0.341, 14.752, 0.207], [11.713, 1.215, 0.185], [8.492, 9.669, 10.495], [7.336, 0.709, 5.32], [13.013, 0.993, 9.914], [7.512, 4.511, 5.867], [9.914, 0.708, 11.479], [0.668, 12.705, 10.697], [3.745, 12.592, 12.994], [7.27, 3.658, 9.099], [13.813, 3.998, 2.755], [3.452, 5.521, 5.875], [3.922, 4.822, 12.172], [13.81, 12.087, 4.372]]}}, "notes_on_the_results": {"why_null": "Values of youngs_modulus_gpa, bulk_modulus_gpa and shear_modulus_gpa that aren't known to be sound are left out."}, "run_times": ["melt and quench on a learned NEP in LAMMPS, and an anneal on PET-MAD-S 1.6, of which only 4 hot melts are used here, 6 runs (100 atoms): 1,087 to 1,155 s each on 4 vCPUs (AMD EPYC).", "r²SCAN+rVV10 dynamics in the DFT code, for one of a quench's four stages, 16 runs (100 atoms): 170 to 289 s each on one H100.", "r²SCAN+rVV10 relaxation, 4 runs (100 atoms): 261 to 950 s each on 8 vCPUs (AMD EPYC, Intel Xeon).", "r²SCAN optical spectrum and HSE06 levels in the DFT code, 4 runs (100 atoms): 132 to 199 s each on 16 vCPUs (AMD EPYC).", "r²SCAN+rVV10 elastic constants in the DFT code, with the ions' moves proposed by the learned potential PET-MAD-S 1.6, 4 runs (100 atoms): 244 to 436 s each on 16 vCPUs (AMD EPYC, Intel Xeon).", "r²SCAN response to a field in the DFT code, 4 runs (100 atoms): 22 to 30 s each on one H100.", "r²SCAN+rVV10 force constants in the DFT code, along moves proposed by the learned potential PET-MAD-S 1.6, 4 runs (100 atoms): 154 to 247 s each on 16 vCPUs (AMD EPYC)."]}